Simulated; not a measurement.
{"formula": "C2H8Li2N8O8", "space_group": "C2/c", "property": "lattice thermal conductivity", "of": {"temperature_K": 600}, "method": {"name": "the phonons' Boltzmann equation with three-phonon, four-phonon and isotope scattering, and wave-like tunnelling between branches, on forces from r²SCAN+rVV10", "program": "The DFT code, phono3py 4.13 and FourPhonon 1.3, with our own scripts for the force constants", "known_error": "In our tests near 300 K, some in PBEsol, crystals that were too anharmonic for this method or had imaginary modes came out at 0.3 to 4 times the measured value."}, "notes": ["An element's sites are numbered in the order in which the structure lists them.", "Wavevectors q are in the reciprocal axes of the conventional cell.", "The remaining notes are on the crystal's structure and ground state.", "The gap in r²SCAN+rVV10 is typically 20 to 30% too narrow, by our tests."], "caution": "Some of these results are doubtful; see the notes after them.", "structure": {"cell": {"a": 6.087, "b": 14.626, "c": 11.229, "beta": 101.27}, "sites": [["Li", "8f", 0.0833, 0.0284, 0.1339], ["C", "8f", 0.16, 0.2395, 0.188], ["O", "8f", 0.0934, 0.0892, 0.5404], ["O", "8f", 0.1047, 0.2999, 0.5497], ["O", "8f", 0.1148, 0.4017, 0.8943], ["O", "8f", 0.2241, 0.0097, 0.8147], ["N", "8f", 0.0615, 0.3196, 0.9048], ["N", "8f", 0.0764, 0.1597, 0.216], ["N", "8f", 0.0807, 0.321, 0.2208], ["N", "8f", 0.1672, 0.2483, 0.8711], ["H", "8f", 0.0079, 0.1372, 0.5708], ["H", "8f", 0.1463, 0.4722, 0.6515], ["H", "8f", 0.2186, 0.1215, 0.5169], ["H", "8f", 0.2141, 0.4285, 0.1883]], "relaxed_in": "r²SCAN+rVV10", "starting_structure": "a measured one from the Crystallography Open Database"}, "values": {"conductivity_W_per_m_K": null}, "ground_state": {"method": "r²SCAN+rVV10", "program": "dft", "energy_above_hull_meV_per_atom": 416, "magnetic_order": "none"}, "notes_on_the_results": {"notes": ["The conductivity isn't settled, since at 600 K the calculated widths of its phonons are on average 45.2% of their frequencies, counting none as over 100%, and we trust this perturbation theory only up to 8%. Without four-phonon scattering, whose calculated rates are unsure once they are so high, the mean width would be 9.7%. The fitted force constants give no imaginary phonon.", "Much of the heat would pass by tunnelling between modes, which this method overestimates in a crystal of weakly bound layers, chains or molecules. The solution itself came to 1.99 W/(m K), as a mean over directions. That and the figures below may be far off, and count as no values. In our tests, crystals that were too anharmonic mostly came out at 0.4 to 0.9 times their measured conductivities, but CuI at 4 times. The force constants were fitted to the forces in 70 randomly displaced supercells, with Born charges found by perturbation theory with r²SCAN.", "By direction, the solution came to 2.67 W/(m K) along a, 2.31 along b and 1.36 along c, and its principal values are 0.66, 2.31 and 3.00. The lowest lies 22° from the normal to a and b. The lowest isn't settled, since much of it is tunnelling between modes, which this method overestimates across weakly bound layers or chains. The middle principal value, 2.31, may be too high, since 94% of it is tunnelling between modes, which this method overestimates across weakly bound chains or molecules.", "The heat capacity is 3.41 MJ/(m³ K). In displacements as large as classical thermal motion's, the cubic forces are 20% of the harmonic ones. The strongest bonds set that figure, which says little of a loosely held atom. Over all the modes, most of which carry little heat, the phonons' widths are on average 45.2% of their frequencies, and would be 9.7% without four-phonon scattering. Four-phonon collisions make 52% of the scattering of those that carry the heat.", "Half of the heat is carried by phonons below 46 cm⁻¹, and nine tenths below 222, in a spectrum that reaches 3604 and whose widest gap runs from 1693 to 3369. Half is carried by free paths of over 1.9 nm, in modes that hold 0.26% of the heat capacity. Half is carried by phonons that are faster than 3.0 km/s, and half by those that live longer than 0.68 ps. These medians follow whichever modes still carry the heat, so more scattering can raise them.", "By frequency, in steps of 50 cm⁻¹ from zero, the shares of the heat are 53, 30, 3, 3, 4, 2, 0, 0 and 1%, with 4% above 450. By branch, counted from the lowest at each wavevector, the first 6 carry 27, 28, 15, 7, 2 and 1%, and the other 162 together 21%.", "These are the 8 modes with the largest shares of the heat on this mesh of 90 wavevectors, each with its number of equivalent wavevectors, its frequency, speed and lifetime, and their joint share: branch 3 at q = (0, 1/3, 0), ×2, 51 cm⁻¹, 6.3 km/s, 1.6 ps, 10.8%; branch 1 at q = (0, 1/3, 1/3), ×4, 39 cm⁻¹, 3.5 km/s, 1.5 ps, 7.8%; branch 2 at q = (0, 0, 1/3), ×2, 34 cm⁻¹, 3.6 km/s, 1.6 ps, 6.0%; branch 1 at q = (0, 0, 1/3), ×2, 20 cm⁻¹, 2.5 km/s, 3.1 ps, 5.4%; branch 2 at q = (1/5, 0, 1/3), ×2, 37 cm⁻¹, 4.8 km/s, 1.00 ps, 4.7%; branch 2 at q = (1/5, 0, 0), ×2, 35 cm⁻¹, 3.7 km/s, 1.0 ps, 4.0%; branch 2 at q = (0, 1/3, 0), ×2, 24 cm⁻¹, 3.0 km/s, 1.8 ps, 2.9%; branch 1 at q = (1/5, 1/3, 0), ×4, 36 cm⁻¹, 3.3 km/s, 0.57 ps, 2.8%. The modes nearest Γ also stand for the longer waves that the mesh misses, so their shares, and those of the lowest frequencies, depend on the mesh. The four-phonon rates are sampled at random, so the lifetime and share of a mode that is scattered mostly that way can be far off.", "It would be 15% higher without four-phonon scattering, the same with one isotope of each element, and the same by relaxation times. Tunnelling between modes gives 93% of it, or 1.9 W/(m K), which is left out of the shares of the heat above. In grains of 100 nm, whose walls scatter every phonon, it is 1.99 W/(m K), or 100% as much. That includes 1.9 W/(m K) of tunnelling, which was calculated again with the walls' scattering added to the modes' widths. Of the heat in those grains, tunnelling aside, half is carried below 46 cm⁻¹ and nine tenths below 227, and the lowest three branches carry 68%. Tunnelling isn't calculated again for the mean values without four-phonon scattering and with one isotope of each element, but is held at 1.9 W/(m K).", "By the fitted force constants, the lowest optical mode at Γ is 61 cm⁻¹, moving the atoms mostly along b, with 61% of its kinetic energy on O (27% on O2 and 16% on O1) and 31% on N (14% on N1); and the lowest mode of the waves that double the cell, at q = (0, 0, 1/2), is 31 cm⁻¹, moving the atoms mostly along b, with 45% of its kinetic energy on O (13% on O2 and 11% on O3) and 40% on N (11% on N3 and 10% on N4). Under 40 cm⁻¹ the fit can be off by tens of cm⁻¹, and can hide a weak instability. A mode can be low because its atoms are heavy, so these shares needn't show which atom is held most loosely.", "At 600 K its phonons are strongly damped. Heat then also shifts their frequencies, which is left out, and can change the value by a third or more. The widths and the four-phonon share may be too high, and the conductivity too low, since the crystal has stiff bonds, with phonons up to 3604 cm⁻¹, and where such bonds swing, as in a molecular ion, this method can overstate four-phonon scattering. Hydrogen's zero-point motion is large, and its effect on the force constants is left out. In our test, r²SCAN gave LiH 1.5 times its measured conductivity, and NaH 3 times a pressed pellet's.", "In its harmonic spectrum, by frozen waves, a mode at Γ or on the zone's boundary is too soft, beside the calculation's noise, to be sure of its frequency or that it's real."]}, "run_times": {"this_property": ["Drawing of randomly displaced supercells: 15 s on 4 vCPUs (Intel Xeon).", "r²SCAN+rVV10 single point, 74 runs: from 11 s (280 atoms, 2 k-points) to 2.0 min (280 atoms, 2×2×2 k-mesh) on 16 vCPUs, summing to 48 min.", "r²SCAN DFPT permittivity and Born charges with their ground state (56 atoms, 30 k-points, further k-points of its own for the field's response): 2.0 min on 16 vCPUs (Intel Xeon).", "phono3py and FourPhonon, phonon Boltzmann transport with three-phonon scattering and randomly sampled four-phonon processes, after a fit of force constants to given forces (56 atoms, 90 three-phonon q-points): 24 min on 32 vCPUs (AMD EPYC).", "Together these used 26 vCPU-hours."]}}